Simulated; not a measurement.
{"formula": "C12H8CaN2O6", "space_group": "P2_1/c", "property": "effective masses", "method": {"name": "r²SCAN+rVV10 without spin–orbit coupling or phonons, as the bare bands' conductivity masses, averaged over each edge's carriers at 300 K", "program": "The DFT code and BoltzTraP2 26.3.1", "known_error": "We have no test on bands as narrow as its holes', whose masses depend strongly on the functional, and whose real carriers often hop as small polarons, while in our tests the electrons' masses of 12 semiconductors were 8% off HSE06's."}, "notes": ["A carrier's mass is the harmonic mean over directions.", "The distance to the next band is the least at one k-point, among the states within 0.1 eV of the edge.", "A density-of-states mass gives the effective density of states at 300 K, and can lie under the conductivity mass where a band isn't parabolic.", "The remaining notes are on the crystal's structure and ground state.", "The gap in r²SCAN+rVV10 is typically 20 to 30% too narrow, by our tests."], "values": {"electron_mass_mₑ": 2.5, "electron_masses_by_direction_mₑ": {"at 15° from [101]": 1.4, "along b": 2.5, "at 7° from [10−1]": 11}, "electron_density_of_states_mass_mₑ": 2.8, "effective_density_of_conduction_states_at_300_K_per_cm3": 1.2e+20, "conduction_bottom_at": "Γ", "distance_to_the_next_conduction_band_eV": 0.06, "hole_mass_mₑ": 4.5, "hole_masses_by_direction_mₑ": {"at 13° from the normal to the ab plane": 2.5, "along b": 6.6, "at 13° from a": 8.2}, "hole_density_of_states_mass_mₑ": 4.0, "effective_density_of_valence_states_at_300_K_per_cm3": 2e+20, "valence_top_at": "Γ", "distance_to_the_next_valence_band_eV": 0.0}, "structure": {"cell": {"a": 6.859, "b": 10.884, "c": 7.878, "beta": 106.37}, "sites": [["Ca", "2a", 0, 0, 0], ["C", "4e", 0.0829, 0.2341, 0.3022], ["C", "4e", 0.2271, 0.0524, 0.4931], ["C", "4e", 0.2455, 0.1747, 0.4484], ["C", "4e", 0.3635, 0.0018, 0.6386], ["C", "4e", 0.4134, 0.2403, 0.5479], ["C", "4e", 0.4463, 0.6845, 0.8135], ["O", "4e", 0.0239, 0.6651, 0.3159], ["O", "4e", 0.0611, 0.1515, 0.8113], ["O", "4e", 0.3467, 0.5176, 0.6301], ["N", "4e", 0.475, 0.5676, 0.766], ["H", "4e", 0.1048, -0.0046, 0.4154], ["H", "4e", 0.3065, 0.7258, 0.7358], ["H", "4e", 0.3534, 0.59, 0.1865], ["H", "4e", 0.4356, 0.1642, 0.0196]], "relaxed_in": "r²SCAN+rVV10", "starting_structure": "a measured one from the Crystallography Open Database"}, "ground_state": {"method": "r²SCAN+rVV10", "program": "dft", "energy_above_hull_meV_per_atom": 327, "magnetic_order": "none"}, "run_times": {"this_property": ["r²SCAN+rVV10 single point with band energies, 5 runs (58 atoms, 20 k-points): from 15 s (bands at 38 k-points) to 92 s (bands at 320 k-points) on 16 vCPUs (AMD EPYC), summing to 4.9 min.", "BoltzTraP2, band interpolation and Boltzmann transport (58 atoms, 8 bands, 511 irreducible k-points): 6 s on 4 vCPUs (AMD EPYC).", "Together these used 79 vCPU-minutes."]}}